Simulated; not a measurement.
{"formula": "AgRhS2", "space_group": "P3m1", "property": "effective masses", "method": {"name": "r²SCAN without spin–orbit coupling or phonons, as the bare bands' conductivity masses, averaged over each edge's carriers at 300 K", "program": "The DFT code and BoltzTraP2 26.3.1", "known_error": "We have no test on the edges of a gap that may lie between d levels, whose masses depend strongly on the functional."}, "notes": ["A carrier's mass is the harmonic mean over directions.", "The distance to the next band is the least at one k-point, among the states within 0.1 eV of the edge.", "Coordinates of k are in the reciprocal axes of the conventional cell.", "The remaining notes are on the crystal's structure and ground state.", "r²SCAN puts Cu's and Ag's filled d levels too high, so such a compound's gap is typically 0.6 to 1.1 eV too narrow, and can close."], "caution": "Some of these results are doubtful; see the notes after them.", "values": {"electron_mass_mₑ": 0.34, "electron_masses_by_direction_mₑ": {"in the ab plane": 0.33, "along c": 0.35}, "electron_density_of_states_mass_mₑ": 1.1, "effective_density_of_conduction_states_at_300_K_per_cm3": 3e+19, "conduction_bottom_at": "near k = (0.29, 0, 0.33)", "distance_to_the_next_conduction_band_eV": 1.37, "hole_mass_mₑ": 1.3, "hole_masses_by_direction_mₑ": {"in the ab plane": 1.2, "along c": 1.5}, "hole_density_of_states_mass_mₑ": 4.8, "effective_density_of_valence_states_at_300_K_per_cm3": 2.7e+20, "valence_top_at": "near k = (0.13, 0.11, 0.5)", "distance_to_the_next_valence_band_eV": 0.06}, "structure": {"cell": {"a": 3.504, "c": 6.822}, "sites": [["Ag", "1a", 0, 0, 0], ["Rh", "1b", "1/3", "2/3", 0.4711], ["S", "1a", 0, 0, 0.644], ["S", "1c", "2/3", "1/3", 0.275]], "relaxed_in": "r²SCAN", "starting_structure": "a calculated one from the Alexandria database"}, "ground_state": {"method": "r²SCAN", "program": "dft", "energy_above_hull_meV_per_atom": 60, "magnetic_order": "none"}, "notes_on_the_results": {"notes": ["HSE06 puts the valence top near k = (0.11, 0, 0.11), so the holes' masses may differ from these.", "The gap of these bands, 0.81 eV, is well under HSE06's with spin–orbit coupling, 1.50, but HSE06 can overstate the gaps of such compounds, so either may be the nearer.", "The remaining notes are on the crystal's structure and ground state.", "The crystal lies 60 meV per atom above another structure of this formula, one from OQMD in space group P2_1/m."]}, "run_times": {"this_property": ["r²SCAN single point with band energies, 6 runs (4 atoms, 375 k-points): from 6 s (bands at 2 k-points) to 19 s (bands at 320 k-points) on 4 vCPUs (Intel Xeon), summing to 78 s.", "BoltzTraP2, band interpolation and Boltzmann transport (4 atoms, 3 bands, 611 irreducible k-points): 7 s on 4 vCPUs (AMD EPYC).", "Together these used 5.7 vCPU-minutes."]}}